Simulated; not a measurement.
{"formula": "ZrNiGeAs", "space_group": "P4/nmm", "property": "magnetic ground state among collinear orders", "method": {"name": "r²SCAN", "program": "dft", "known_error": "On metals of V to Ni other than oxides and halides in our tests, it told rightly whether a magnet has a net moment or is an antiferromagnet in 82 of 96, made strong magnets' net moments 14% too large on average, and gave moments to 13 of 22 that have no magnetic order. Its competing phases and elements may have used any of our builds. Put on one zero, their energies agreed within 0.13 meV per atom in nine of ten, but about one magnetic run in fifty ended in another state."}, "notes": ["The moments are spins alone, and a site's is that within a sphere whose radius is about 0.4 of its atom's shortest bond.", "Moments that are too large can reverse the polarisation's sign, as they do in iron.", "In our tests r²SCAN made most magnetic metals' net moments too large, a few by over half. A weak moment can be several times too large, and even a large one may not be real."], "caution": "Some of these results are doubtful; see the notes after them.", "values": {"magnetic_order": "ferromagnetic", "kind_of_order_is_decided_in_this_method": false, "net_moment_μB_per_formula_unit": 0.35, "magnetisation_T": 0.063, "site_moments_μB": {"Ni": 0.31}, "spin_polarisation_at_fermi_level_percent": -69, "list_of_orders": [{"order": "spins opposed in none of the Ni–Ni pairs at 2.63 Å and all at 9.30 Å", "energy_meV_per_magnetic_atom": -0.1}, {"order": "parallel spins", "energy_meV_per_magnetic_atom": 0}, {"order": "spins opposed in 1/4 of the Ni–Ni pairs at 2.63 Å and all at 9.30 Å (0.2 μB on Ni)", "energy_meV_per_magnetic_atom": 9.8}, {"order": "no moments", "energy_meV_per_magnetic_atom": 12.6}]}, "structure": {"origin_choice": 2, "cell": {"a": 3.718, "c": 9.304}, "sites": [["Zr", "2c", 0.25, 0.25, 0.2624], ["Ni", "2a", 0.75, 0.25, 0], ["Ge", "2b", 0.75, 0.25, 0.5], ["As", "2c", 0.25, 0.25, 0.8395]], "relaxed_in": "r²SCAN", "starting_structure": "a calculated one from the Alexandria database"}, "ground_state": {"method": "r²SCAN", "program": "dft", "energy_above_hull_meV_per_atom": 59}, "notes_on_the_results": {"notes": ["By their coarse meshes of k-points, the list's energies can be several meV off.", "The polarisation is averaged over about 0.1 eV, and is negative since it favours the minority spin.", "The magnetic order is undecided, since the lowest states are too close to rank with confidence. One of them has opposed spins and no net moment, and the values are for another. DFT often gives a metal weak moments that the real one lacks, so this one's may not be real.", "This is the lowest state found from ten collinear starts. The list's distances and energies, per Ni, are from rougher runs with fewer k-points, on the structure relaxed from parallel spins. With the full k-points, and relaxed only where that promised a gain, the best other state lies 0.1 meV per Ni higher."]}}